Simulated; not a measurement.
{"formula": "Ag2SnSeS2", "space_group": "Cmc2_1", "property": "dielectric response", "method": {"name": "r²SCAN perturbation theory for the field, and r²SCAN+rVV10 finite displacements for the vibrations, at 0 K", "program": "dft"}, "notes": ["In our tests on crystals that have gaps under 1.5 eV and no Pb or Bi, the electronic permittivity was up to 40% off.", "The indices and the reflectance, at normal incidence, hold well below the gap and above the vibrations, and the polarisability is by Clausius and Mossotti's relation. A single permittivity is a mean over directions, and the single index and the reflectance follow from the mean electronic permittivity. The principal indices are listed lowest first, and the birefringence is their spread.", "Tensors have x along a and y in the plane of a and b, and a Born tensor is that of the atom at its site's listed position, with a row for each direction of the field.", "The listed frequencies are harmonic, at Γ and transverse, with each degenerate set given once. Stability away from Γ wasn't calculated.", "The static permittivity is for a cell that keeps its shape, so it leaves out any part from a piezoelectric strain.", "The values leave out spin–orbit coupling.", "The remaining notes are on the crystal's structure and ground state.", "r²SCAN+rVV10 puts Cu's and Ag's filled d levels too high, so such a compound's gap is typically 0.6 to 1.1 eV too narrow, and can close."], "caution": "Some of these results are doubtful; see the notes after them.", "values": {"static_permittivity": 11.6, "electronic_permittivity": 8.67, "ionic_permittivity": 2.96, "refractive_index": 2.94, "principal_refractive_indices": [2.802, 2.936, 3.088], "birefringence": 0.286, "reflectance_below_the_gap": 0.243, "electronic_polarisability_Å3_per_formula_unit": 25.9, "static_permittivity_tensor": [[10.5, 0, 0], [0, 11.1, 0], [0, 0, 13.3]], "electronic_permittivity_tensor": [[7.85, 0, 0], [0, 8.62, 0], [0, 0, 9.53]], "born_charges_e": [{"site": "Ag", "mean": 1.16, "tensor": [[1.1, -0.01, -0.05], [0.17, 1.17, -0.04], [-0.16, 0.07, 1.21]]}, {"site": "Sn", "mean": 3.13, "tensor": [[2.96, 0, 0], [0, 2.97, 0.64], [0, -0.52, 3.47]]}, {"site": "Se", "mean": -1.86, "tensor": [[-0.79, 0, 0], [0, -2.07, -1.06], [0, -0.89, -2.74]]}, {"site": "S", "mean": -1.79, "tensor": [[-2.19, 0.32, 0.25], [0.49, -1.61, -0.21], [0.22, -0.12, -1.57]]}], "infrared_active_frequencies_cm-1": [23, 28, 43, 49, 49, 59, 67, 96, 97, 102, 115, 131, 179, 194, 195, 208, 220, 220, 226, 240, 243, 250, 343, 354, 364], "permittivity_that_each_adds": [0.18, 0.08, 0.13, 0.0, 0.0, 0.07, 0.0, 0.07, 0.01, 0.19, 0.0, 0.05, 0.1, 0.87, 0.1, 0.42, 0.07, 0.19, 0.03, 0.03, 0.0, 0.0, 0.1, 0.03, 0.25], "other_optical_frequencies_cm-1": [20, 24, 55, 117, 121, 223, 236, 363], "highest_polar_longitudinal_frequency_cm-1": 381}, "structure": {"cell": {"a": 12.276, "b": 7.176, "c": 6.844}, "sites": [["Ag", "8b", 0.174, 0.1447, 0], ["Sn", "4a", 0, 0.3287, 0.4623], ["Se", "4a", 0, 0.3275, 0.8449], ["S", "8b", 0.164, 0.1797, 0.3644]], "relaxed_in": "r²SCAN+rVV10", "starting_structure": "a calculated one from the Alexandria database"}, "ground_state": {"method": "r²SCAN+rVV10", "program": "dft", "energy_above_hull_meV_per_atom": 40, "magnetic_order": "none"}, "notes_on_the_results": {"notes": ["The least direct gap is only 0.43 eV in r²SCAN, whose gaps are usually too narrow, so the electronic permittivity and the figures that follow from it may be too large. In our tests r²SCAN's ε∞ was 7% above measurement in GaAs, but 29% in Cu₂O, whose band edge has d states.", "Of the 2.96 that the ions add to the mean permittivity, 0.87 comes from the vibration at 194 cm⁻¹ (kinetic energy 42% Se, 29% Sn and 22% S), 0.42 from that at 208 cm⁻¹ (41% Sn, 33% Se and 22% S) and 0.25 from that at 364 cm⁻¹ (77% S and 22% Sn). The lowest vibration that adds 0.1 or more is at 23 cm⁻¹ (71% Ag and 13% S), and adds 0.18. The polar vibrations' mean frequency, weighted by what each adds and taken over inverse squares, is 71 cm⁻¹.", "The lowest optical vibration's kinetic energy is 76% Ag and 14% S, and the highest one's 77% S and 22% Sn."], "on_the_method": {"known_error": "In our tests against measurements, in r²SCAN, electronic permittivities over 5, in transition metals' compounds, were typically 16% too high (12 crystals), and static ones under 20 in those compounds were 13% off (10, mostly measured at room temperature)."}}, "run_times": {"this_property": ["r²SCAN+rVV10 finite-difference Γ-point phonons with their ground state (12 atoms, 128 k-points): 3.4 min on 16 vCPUs (AMD EPYC).", "r²SCAN DFPT permittivity and Born charges with their ground state (12 atoms, 128 k-points, further k-points of its own for the field's response): 89 s on 16 vCPUs (AMD EPYC).", "Together these used 78 vCPU-minutes."]}}